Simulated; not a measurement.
{"case": "Sc in place of Ni at the interface of NiSi₂(001) on Si(001)", "method": "The results below are calculated by density functional theory, and not measured. Each follows the name of its functional. The learned potential PET-MAD relaxed 126 starting structures. From its lowest, undistorted sites and displacements of the best, r²SCAN in our DFT code (PAW, 500 eV, Gaussian smearing of 0.1 eV) relaxed 16 to 0.02 eV/Å on a shifted 3×3 k-mesh, and gave the listed sites' values on 6×6. The slab has a dipole correction. Its two ends are held, at the distance that PET-MAD's relaxation or else the clean cell gave, unless r²SCAN's stress across it was over 0.3 GPa and so reset that. HSE06, also in our DFT code, ran on the whole cell at r²SCAN's structures. Its value is its difference from r²SCAN on 4×4, added to r²SCAN's. Taking that on 3×3 instead moves the energies and shifts that are given by up to 0.05 eV. For 3 of HSE06's sites our DFT code warned that a state with a gap or unpaired electrons might lie lower, which wasn't pursued. Band edges are the bulk crystal's in the same functional, placed in the cell by the potential at its atoms. For the lower density, only each region's lowest site, and any undistorted rival of a distorted one, were relaxed again by r²SCAN in a wider cell, with spin where they had it and values on 3×3. The meshes leave a change of under about 0.03 eV between the densities unresolved. A site has spin only where a moment is given. Nothing has spin–orbit coupling.", "check_against_measurements": "This method failed its check against measurements: r²SCAN missed 14 segregation and partition energies at silicides and germanides by 0.46 eV (root mean square), against 0.28 eV for guessing zero, though nearly all of those rest on one study each and about half weren't at equilibrium. Its shifts at the lowest site missed 22 measured changes in the effective barrier, mostly at unknown densities of dopant, by 0.26 eV, against 0.29 eV for guessing no change, and had the right sign for only 11 of the 15 that were 0.1 eV or more. No measurement tested the segregation energy from the semiconductor's interior, which site is lowest, the barriers themselves, or any value in HSE06 or at the lower density.", "numerical_checks": "In 24 cases at contacts, r²SCAN single points in VASP came within 0.08 eV of our DFT code's for one segregation energy each and any shift, and a finer k-mesh moved those by up to 0.04 eV. A longer search found no lower site for that energy but for a form of Se in Si that only a dense sheet can take. A slab thinner by a fifth moved four dopants' energies at one contact by up to 0.07 eV from the semiconductor's interior and 0.13 eV from the metal's.", "limits": "This is one ordered interface at 0 K, with one dopant atom in each cell. It has no steps, dislocations, vacancies, clusters or second phases, which can dominate a real sample, and nothing tests whether so much of the dopant would dissolve.", "interface": "Calculated figures here are r²SCAN's, unless another method is named. NiSi₂ (fluorite type, space group Fm-3m, with a = 5.39 Å before straining) is laid with its (001) face on Si(001), and its [1 0 0] direction along the semiconductor's [1 0 0]. The semiconductor has r²SCAN's own lattice, and the contact is strained to fit it, by +1.1% both along that direction and across it. The Si ends in a plane of 4 Si, with 2 bonds between those atoms. The next plane has 4 Ni, and the one over it 8 Si. The bonds from the semiconductor to the contact, up to 1.2 times the sum of the covalent radii, are 12 Si–Ni of 2.35 to 2.36 Å and 4 Si–Si of 2.52 Å. Each Ni atom at the interface has seven Si neighbours. The slab has 30 Å of the semiconductor under 16 Å of the contact. The contact's far face is held on the strained crystal's sites, and is bare. Hydrogen closes every bond of the semiconductor's far face. The learned potential PET-MAD searched over where each crystal ends and how the two lie, with single atoms of Ni and Si added or removed, and r²SCAN relaxed 7 of its lowest structures. The lowest of those was taken. Short anneals with that potential then found no lower arrangement of the same atoms. The search may have missed a lower structure, and kept only abrupt ones, so any mixing or further reaction of the two crystals is left out. The structure wasn't compared with a measured one.", "definitions": "The segregation energy is that of the cell with Sc on the lowest site found at the interface, less that with it on the lowest found in one side's interior, both in place of Ni. It is negative where the dopant prefers the interface, which reaches from about 3.8 Å under the boundary to 3.8 Å over it. The boundary is the height at which Si, below, meets NiSi₂. The energies in sites count from that lowest site at the interface. Every cell is neutral and has one dopant, so in an interior too the dopants form a sheet. Its carriers can pass to the other side, 1 to 2 nm away, so that reference isn't a bulk crystal's at a set Fermi level. The shift is the doped cell's barrier for electrons less the clean cell's, from the electrostatic potential at the deep atoms of each side, so that it includes any band bending in the first 1 to 2 nm. The barrier for holes changes by as much the other way. A barrier lies between the Fermi level and a band edge of bulk Si, and is negative where the Fermi level is in that band. Sc was also tried in place of Si or as an interstitial, with DFT only where the potential put that near the lowest. Sites that replace different atoms are compared at the chemical potentials that the crystals Si and NiSi₂ set.", "warnings": ["Some of these results are doubtful; see the notes after them."], "dopant_density_in_1e14_per_cm2": 1.69, "segregation_energy_eV": {"from the interior of NiSi₂": {"r2SCAN": -2.18, "HSE06": -1.95}}, "electron_barrier_shift_eV": {"r2SCAN": -0.22, "HSE06": -0.32}, "lowest_site_at_the_interface": {"relaxed_in": "r2SCAN", "place": "the interface", "sort": "in place of Ni", "height_over_the_boundary_A": -0.2, "neighbours": "10 Si at 2.69 to 3.24 Å and 4 Ni at 2.77 to 3.27 Å", "replaces_atom": 101, "moved_off_that_site_A": 2.9}, "barriers_eV": {"r2SCAN": {"clean": {"for electrons": 0.22, "for holes": 0.56}, "doped": {"for electrons": 0.0, "for holes": 0.78}}, "HSE06": {"clean": {"for electrons": 0.33, "for holes": 0.82}, "doped": {"for electrons": 0.01, "for holes": 1.14}}}, "at_a_lower_density_in_r2SCAN": {"dopant_density_in_1e14_per_cm2": 0.84, "segregation_energy_eV": {"from the interior of NiSi₂": -2.39}, "electron_barrier_shift_eV": -0.16, "neighbours_at_the_interface": "10 Si at 2.74 to 3.18 Å and 4 Ni at 2.81 to 3.28 Å"}, "over_all_sorts_of_site_in_r2SCAN": {"lowest_sort": {"at the interface": "as an interstitial", "inside Si": "as an interstitial", "inside NiSi₂": "in place of Si"}, "segregation_energy_eV": {"from the interior of Si": -2.65, "from the interior of NiSi₂": -0.58}, "electron_barrier_shift_eV": -0.23}, "sites": [{"relaxed_in": "r2SCAN", "place": "the interior of Si", "sort": "as an interstitial", "height_over_the_boundary_A": -16.7, "neighbours": "10 Si at 2.50 to 2.82 Å", "counts_as_the_interface": false, "energy_eV": {"r2SCAN": 1.79}, "raises_the_upper_ends_levels_against_the_lowers_by_eV": {"r2SCAN": 0.13}}, {"relaxed_in": "r2SCAN", "place": "the interface", "sort": "as an interstitial", "height_over_the_boundary_A": -0.2, "neighbours": "10 Si at 2.73 to 3.15 Å and 5 Ni at 2.84 to 3.34 Å", "counts_as_the_interface": true, "energy_eV": {"r2SCAN": -0.86, "HSE06": -0.87}, "electron_barrier_shift_eV": {"r2SCAN": -0.23, "HSE06": -0.33}}, {"relaxed_in": "r2SCAN", "place": "the interface", "sort": "in place of Ni", "height_over_the_boundary_A": -0.2, "neighbours": "10 Si at 2.69 to 3.24 Å and 4 Ni at 2.77 to 3.27 Å", "replaces_atom": 101, "moved_off_that_site_A": 2.9, "counts_as_the_interface": true, "energy_eV": {"r2SCAN": 0.0, "HSE06": 0.0}, "electron_barrier_shift_eV": {"r2SCAN": -0.22, "HSE06": -0.32}}, {"relaxed_in": "r2SCAN", "place": "the first atomic layer of NiSi₂", "sort": "in place of Ni", "height_over_the_boundary_A": 0.0, "neighbours": "8 Si at 2.49 to 3.19 Å and 1 Ni at 3.07 Å", "replaces_atom": 101, "moved_off_that_site_A": 1.1, "counts_as_the_interface": true, "energy_eV": {"r2SCAN": 1.04}, "electron_barrier_shift_eV": {"r2SCAN": -0.12}}, {"relaxed_in": "r2SCAN", "place": "the second atomic layer of NiSi₂", "sort": "in place of Si", "height_over_the_boundary_A": 1.5, "neighbours": "4 Ni at 2.46 to 2.60 Å and 9 Si at 2.79 to 3.05 Å", "replaces_atom": 103, "counts_as_the_interface": true, "energy_eV": {"r2SCAN": -0.79}, "electron_barrier_shift_eV": {"r2SCAN": -0.07}}, {"relaxed_in": "r2SCAN", "place": "the interior of NiSi₂", "sort": "in place of Ni", "height_over_the_boundary_A": 8.4, "neighbours": "8 Si at 2.56 to 2.62 Å", "replaces_atom": 131, "counts_as_the_interface": false, "energy_eV": {"r2SCAN": 2.18, "HSE06": 1.95}}, {"relaxed_in": "r2SCAN", "place": "the interior of NiSi₂", "sort": "in place of Si", "height_over_the_boundary_A": 9.7, "neighbours": "4 Ni at 2.44 to 2.46 Å and 6 Si at 2.70 to 2.75 Å", "replaces_atom": 132, "counts_as_the_interface": false, "energy_eV": {"r2SCAN": -0.28}}], "change_in_an_electrons_potential_energy": {"about": "In r²SCAN, with the dopant on that lowest site: the median over the other atoms in slices of 4 Å, against the deep atoms of Si.", "height_over_the_boundary_A": [-30, -26, -22, -18, -14, -10, -6, -2, 2, 6, 10, 14, 16], "eV": [0.0, 0.0, 0.0, 0.0, -0.01, -0.04, -0.07, -0.11, 0.12, 0.2, 0.23, 0.22, 0.21]}, "structures": {"about": "Cartesian positions in Å, both relaxed in r²SCAN. The doped one has the lowest site at the interface, and began from PET-MAD's relaxed structure. Atoms count from 1.", "cell": [[7.6993, 0.0, 0.0], [0.0, 7.6993, 0.0], [0.0, 0.0, 61.0305]], "boundary_z": 38.14, "held_atoms": [1, 2, 9, 10, 17, 18, 25, 26, 33, 34, 35, 36, 37, 38, 39, 40, 138, 139, 140, 150, 151, 152, 162, 163, 164, 174, 175, 176], "clean": ["Si 1.605 5.766 7.875", "Si 1.954 7.692 9.158", "Si 3.874 3.843 10.519", "Si 3.837 5.768 11.878", "Si 5.762 1.918 13.238", "Si 5.764 3.843 14.598", "Si 7.689 7.693 15.960", "Si 7.689 1.918 17.321", "Si 1.605 1.918 7.873", "Si 1.954 3.842 9.160", "Si 3.874 7.692 10.517", "Si 3.837 1.917 11.878", "Si 5.762 5.768 13.238", "Si 5.764 7.693 14.599", "Si 7.689 3.843 15.959", "Si 7.689 5.768 17.320", "Si 5.455 5.767 7.873", "Si 5.803 7.692 9.158", "Si 0.024 3.843 10.519", "Si 7.687 5.768 11.878", "Si 1.912 1.918 13.238", "Si 1.915 3.843 14.598", "Si 3.840 7.693 15.960", "Si 3.839 1.918 17.321", "Si 5.455 1.919 7.874", "Si 5.803 3.843 9.160", "Si 0.025 7.692 10.517", "Si 7.687 1.918 11.877", "Si 1.912 5.768 13.238", "Si 1.915 7.693 14.599", "Si 3.840 3.843 15.959", "Si 3.839 5.768 17.320", "H 0.132 5.765 7.675", "H 2.170 5.764 6.501", "H 2.172 1.920 6.500", "H 0.132 1.916 7.671", "H 3.982 5.768 7.669", "H 6.023 5.765 6.500", "H 3.982 1.919 7.673", "H 6.021 1.920 6.501", "Si 1.915 5.768 18.681", "Si 1.914 7.693 20.042", "Si 3.839 3.845 21.403", "Si 3.839 5.769 22.766", "Si 5.764 1.919 24.123", "Si 5.764 3.841 25.486", "Si 7.689 -0.001 26.847", "Si 7.689 1.920 28.216", "Si 1.914 5.770 29.558", "Si 1.915 7.683 30.930", "Si 3.839 3.857 32.290", "Si 1.915 1.919 18.682", "Si 1.914 3.844 20.042", "Si 3.839 7.692 21.403", "Si 3.839 1.919 22.762", "Si 5.764 5.769 24.128", "Si 5.764 7.696 25.486", "Si 7.689 3.841 26.847", "Si 7.689 5.769 28.200", "Si 1.914 1.920 29.580", "Si 1.915 3.857 30.930", "Si 3.839 7.684 32.290", "Si 5.764 5.768 18.681", "Si 5.764 7.692 20.042", "Si 7.689 3.845 21.403", "Si 7.689 5.769 22.766", "Si 1.914 1.919 24.123", "Si 1.914 3.841 25.486", "Si 3.839 -0.001 26.847", "Si 3.839 1.920 28.216", "Si 5.764 5.770 29.558", "Si 5.764 7.683 30.930", "Si 7.689 3.857 32.290", "Si 5.764 1.919 18.682", "Si 5.764 3.844 20.042", "Si 7.689 7.692 21.403", "Si 7.689 1.919 22.762", "Si 1.914 5.769 24.128", "Si 1.914 7.696 25.486", "Si 3.839 3.841 26.847", "Si 3.839 5.769 28.200", "Si 5.764 1.920 29.580", "Si 5.764 3.857 30.930", "Si 7.689 7.684 32.290", "Si 3.840 5.770 33.678", "Si 5.764 1.921 34.971", "Si 5.764 3.827 36.367", "Si 7.689 0.737 37.565", "Si 3.839 1.921 33.624", "Si 5.764 5.771 35.049", "Si 5.764 0.015 36.367", "Si 7.689 3.105 37.565", "Si 7.689 5.770 33.678", "Si 1.915 1.921 34.971", "Si 1.915 3.827 36.367", "Si 3.840 0.737 37.565", "Si 7.689 1.921 33.624", "Si 1.915 5.771 35.049", "Si 1.915 0.015 36.367", "Si 3.840 3.104 37.565", "Ni 1.915 0.035 38.733", "Si 3.840 7.684 39.985", "Si 1.915 1.921 40.026", "Ni 7.689 5.771 41.336", "Si 1.915 5.771 42.599", "Si 7.689 7.688 42.652", "Ni 5.764 3.857 43.964", "Ni 1.915 3.807 38.733", "Si 3.840 3.857 39.985", "Si 1.915 5.770 39.889", "Ni 7.689 1.921 41.373", "Si 1.915 1.921 42.646", "Si 7.689 3.854 42.652", "Ni 5.764 7.684 43.964", "Ni 5.764 0.035 38.733", "Si 7.689 7.684 39.985", "Si 5.764 1.921 40.026", "Ni 3.840 5.771 41.336", "Si 5.764 5.771 42.599", "Si 3.840 7.688 42.652", "Ni 1.915 3.857 43.964", "Ni 5.764 3.807 38.733", "Si 7.689 3.857 39.985", "Si 5.765 5.770 39.889", "Ni 3.840 1.921 41.373", "Si 5.764 1.921 42.646", "Si 3.840 3.854 42.652", "Ni 1.915 7.684 43.964", "Si 7.689 3.852 45.272", "Si 5.765 5.771 45.273", "Ni 3.840 1.921 46.573", "Si 5.765 1.921 47.893", "Si 3.840 3.845 47.899", "Ni 1.915 -0.001 49.179", "Si 3.840 7.697 50.515", "Si 1.915 1.921 50.517", "Ni 7.690 5.771 51.781", "Si 1.915 5.771 53.204", "Si 7.689 7.696 53.204", "Ni 5.765 3.846 54.531", "Si 7.689 7.689 45.272", "Si 5.764 1.921 45.265", "Ni 3.840 5.771 46.588", "Si 5.765 5.771 47.899", "Si 3.840 7.696 47.899", "Ni 1.915 3.843 49.179", "Si 3.840 3.844 50.515", "Si 1.915 5.771 50.514", "Ni 7.690 1.921 51.784", "Si 1.915 1.921 53.204", "Si 7.689 3.846 53.204", "Ni 5.765 7.695 54.531", "Si 3.840 3.852 45.272", "Si 1.915 5.771 45.273", "Ni 7.689 1.921 46.573", "Si 1.915 1.921 47.893", "Si 7.689 3.845 47.899", "Ni 5.765 -0.001 49.179", "Si 7.689 7.697 50.515", "Si 5.765 1.921 50.517", "Ni 3.840 5.771 51.781", "Si 5.765 5.771 53.204", "Si 3.840 7.696 53.204", "Ni 1.915 3.846 54.531", "Si 3.840 7.689 45.272", "Si 1.915 1.921 45.265", "Ni 7.689 5.771 46.588", "Si 1.915 5.771 47.899", "Si 7.689 7.696 47.899", "Ni 5.765 3.843 49.179", "Si 7.689 3.844 50.515", "Si 5.765 5.771 50.514", "Ni 3.840 1.921 51.784", "Si 5.765 1.921 53.204", "Si 3.840 3.846 53.204", "Ni 1.915 7.695 54.531"], "doped": ["Si 1.605 5.766 7.853", "Si 1.954 7.692 9.136", "Si 3.874 3.842 10.498", "Si 3.840 5.767 11.857", "Si 5.766 1.917 13.218", "Si 5.770 3.842 14.579", "Si 7.695 7.692 15.941", "Si 7.697 1.918 17.302", "Si 1.605 1.918 7.851", "Si 1.954 3.842 9.138", "Si 3.875 7.692 10.496", "Si 3.840 1.917 11.857", "Si 5.766 5.767 13.218", "Si 5.770 7.692 14.579", "Si 7.695 3.842 15.940", "Si 7.697 5.767 17.301", "Si 5.455 5.767 7.851", "Si 5.803 7.692 9.136", "Si 0.025 3.842 10.498", "Si 7.690 5.768 11.857", "Si 1.916 1.917 13.218", "Si 1.920 3.842 14.579", "Si 3.846 7.693 15.940", "Si 3.847 1.918 17.302", "Si 5.455 1.919 7.853", "Si 5.803 3.843 9.139", "Si 0.025 7.692 10.496", "Si 7.690 1.917 11.857", "Si 1.916 5.767 13.218", "Si 1.920 7.692 14.579", "Si 3.846 3.842 15.940", "Si 3.847 5.767 17.301", "H 0.132 5.765 7.653", "H 2.170 5.764 6.479", "H 2.172 1.920 6.478", "H 0.132 1.916 7.649", "H 3.982 5.768 7.647", "H 6.023 5.765 6.479", "H 3.982 1.919 7.651", "H 6.021 1.920 6.479", "Si 1.923 5.768 18.663", "Si 1.925 7.692 20.025", "Si 3.850 3.844 21.387", "Si 3.852 5.768 22.751", "Si 5.778 1.919 24.106", "Si 5.780 3.840 25.471", "Si 7.704 -0.001 26.834", "Si 7.705 1.919 28.206", "Si 1.936 5.769 29.541", "Si 1.938 7.679 30.917", "Si 3.856 3.857 32.284", "Si 1.923 1.918 18.664", "Si 1.925 3.844 20.025", "Si 3.850 7.692 21.387", "Si 3.852 1.918 22.746", "Si 5.778 5.768 24.112", "Si 5.780 7.696 25.470", "Si 7.704 3.839 26.834", "Si 7.707 5.769 28.186", "Si 1.934 1.918 29.568", "Si 1.937 3.859 30.914", "Si 3.860 7.683 32.286", "Si 5.773 5.768 18.663", "Si 5.774 7.692 20.025", "Si 7.700 3.844 21.386", "Si 7.702 5.768 22.750", "Si 1.927 1.918 24.106", "Si 1.929 3.840 25.472", "Si 3.855 -0.001 26.831", "Si 3.858 1.918 28.202", "Si 5.779 5.768 29.541", "Si 5.782 7.675 30.919", "Si 7.711 3.858 32.269", "Si 5.773 1.918 18.664", "Si 5.774 3.844 20.025", "Si 7.700 7.692 21.386", "Si 7.702 1.918 22.745", "Si 1.927 5.768 24.113", "Si 1.929 7.697 25.471", "Si 3.855 3.838 26.831", "Si 3.857 5.768 28.181", "Si 5.780 1.918 29.573", "Si 5.780 3.860 30.918", "Si 7.711 7.673 32.272", "Si 3.861 5.769 33.678", "Si 5.808 1.922 34.951", "Si 5.768 3.814 36.368", "Si 7.735 0.721 37.517", "Si 3.870 1.922 33.619", "Si 5.793 5.769 35.045", "Si 5.766 0.028 36.354", "Si 7.733 3.010 37.535", "Si 7.712 5.762 33.670", "Si 1.922 1.902 34.932", "Si 1.987 3.784 36.368", "Si 3.857 0.641 37.615", "Si 7.709 1.917 33.588", "Si 1.930 5.753 35.059", "Si 1.969 0.021 36.370", "Si 3.878 3.019 37.585", "Sc 0.044 -1.978 37.960", "Si 3.894 7.741 39.908", "Si 1.905 1.827 39.999", "Ni 7.698 5.772 41.234", "Si 1.909 5.770 42.548", "Si 7.686 7.664 42.619", "Ni 5.742 3.881 43.907", "Ni 1.940 3.734 38.720", "Si 3.897 3.822 39.963", "Si 1.985 5.794 39.816", "Ni 7.666 1.924 41.399", "Si 1.916 1.922 42.628", "Si 7.689 3.879 42.629", "Ni 5.768 7.666 43.940", "Ni 5.930 -0.033 38.727", "Si 7.917 7.760 39.955", "Si 5.789 1.867 40.013", "Ni 3.817 5.815 41.229", "Si 5.766 5.787 42.525", "Si 3.846 7.684 42.627", "Ni 1.921 3.869 43.928", "Ni 5.837 3.734 38.691", "Si 7.730 3.767 40.029", "Si 5.723 5.711 39.866", "Ni 3.830 1.909 41.340", "Si 5.746 1.910 42.629", "Si 3.823 3.871 42.590", "Ni 1.918 7.670 43.936", "Si 7.682 3.859 45.242", "Si 5.757 5.768 45.269", "Ni 3.842 1.920 46.542", "Si 5.764 1.922 47.875", "Si 3.839 3.839 47.886", "Ni 1.909 0.004 49.165", "Si 3.839 7.699 50.507", "Si 1.912 1.920 50.513", "Ni 7.689 5.771 51.779", "Si 1.915 5.771 53.204", "Si 7.689 7.696 53.204", "Ni 5.765 3.846 54.531", "Si 7.691 7.679 45.251", "Si 5.761 1.925 45.228", "Ni 3.837 5.769 46.586", "Si 5.765 5.768 47.890", "Si 3.837 7.701 47.886", "Ni 1.913 3.838 49.169", "Si 3.839 3.843 50.510", "Si 1.914 5.772 50.506", "Ni 7.688 1.921 51.787", "Si 1.915 1.921 53.204", "Si 7.689 3.846 53.204", "Ni 5.765 7.695 54.531", "Si 3.837 3.862 45.254", "Si 1.918 5.770 45.267", "Ni 7.687 1.926 46.536", "Si 1.914 1.923 47.873", "Si 7.687 3.839 47.885", "Ni 5.765 0.002 49.166", "Si 7.688 7.699 50.509", "Si 5.764 1.920 50.513", "Ni 3.839 5.772 51.778", "Si 5.765 5.771 53.204", "Si 3.840 7.696 53.204", "Ni 1.915 3.846 54.531", "Si 3.841 7.677 45.255", "Si 1.917 1.921 45.233", "Ni 7.689 5.762 46.573", "Si 1.913 5.769 47.891", "Si 7.686 7.699 47.877", "Ni 5.764 3.839 49.170", "Si 7.689 3.842 50.511", "Si 5.764 5.771 50.507", "Ni 3.839 1.921 51.784", "Si 5.765 1.921 53.204", "Si 3.840 3.846 53.204", "Ni 1.915 7.695 54.531"]}, "notes_on_the_results": {"warnings": ["At the interface r²SCAN puts Sc 0.86 eV lower as an interstitial, so the main values aren't those of its lowest site.", "In r²SCAN the Fermi level of the doped cell lies at or past a band edge of Si. Carriers then limit the shift, which depends on the method's gap and the slab's thickness.", "In HSE06 the Fermi level of the doped cell lies at or past a band edge of Si. Carriers then limit the shift, which depends on the method's gap and the slab's thickness.", "Inside NiSi₂, r²SCAN puts Sc 2.45 eV lower in place of Si, so the main value from there isn't counted from its lowest site.", "In r²SCAN the segregation energy from NiSi₂ changes by −0.21 eV at the lower density, so the main value isn't a lone dopant's."]}, "run_times": ["r²SCAN relaxation in our DFT code, 21 runs (176 to 352 atoms): 209 to 1,017 s each on 16 vCPUs (AMD EPYC).", "search of the dopant's sites with the learned potential PET-MAD (176 atoms): 660 s on 16 vCPUs (AMD EPYC).", "r²SCAN single point in our DFT code, 20 runs (2 to 352 atoms): 3 to 692 s each on 16 vCPUs (AMD EPYC).", "run in our DFT code that needed a larger machine (177 atoms): 634 s on 16 vCPUs (AMD EPYC).", "r²SCAN relaxation in our DFT code (177 atoms): 394 s on 32 vCPUs (AMD EPYC).", "run in our DFT code that needed a larger machine (177 atoms): 795 s on 32 vCPUs (AMD EPYC).", "r²SCAN single point in our DFT code (177 atoms): 1,930 s on 60 vCPUs (Intel Xeon).", "HSE06 single point in our DFT code, 4 runs (176 to 177 atoms): 518 to 815 s each on 60 vCPUs (Intel Xeon).", "HSE06 single point in our DFT code, 4 runs (176 to 177 atoms): 366 to 480 s each on 32 vCPUs (AMD EPYC).", "HSE06 single point in our DFT code (2 atoms): 7 s on 16 vCPUs (AMD EPYC).", "HSE06 single point in our DFT code (3 atoms): 24 s on 16 vCPUs (AMD EPYC).", "r²SCAN single point in our DFT code, 2 runs (352 atoms): 392 to 489 s each on 32 vCPUs (AMD EPYC).", "r²SCAN band edges of a bulk crystal in our DFT code, 2 runs (2 atoms): 5 s each on 16 vCPUs (AMD EPYC).", "HSE06 band edges of a bulk crystal in our DFT code (2 atoms): 7 s on 16 vCPUs (AMD EPYC)."]}